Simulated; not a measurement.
{"film": "amorphous In–Ga–Zn oxide (In:Ga:Zn = 3:1:1)", "defect": "an oxygen vacancy", "method": "Plane-wave PAW DFT in VASP 6.6.1, with the potentials In_d, Ga_d_GW, Zn, O and H, at 450 eV, in a periodic amorphous cell of about 72 metal atoms, made self-consistent at the one k-point (¼, ¼, ¼). Each run begins with a rough one in PBEsol, which in a charged cell gives a BRMIX warning, as it starts from neutral atoms. Every run is a single point at a structure that r²SCAN relaxed in our DFT code, in a cell that a learned potential had quenched. A defect's structure is a minimum from a search about one site. It needn't be the lowest there, nor its charge the stable one. The cell has one defect for about 100 O, and a uniform background cancels any charge. Its O are matched to the perfect film's by the least movement, which also names any vacant site, and a distance from the defect is from the nearest of that site and its H. The O K edge is the absorption of X-rays by one O's 1s electron, in the dipole approximation, as the mean of three polarisations. The cell is made self-consistent, without spin, with a whole 1s electron or half of one taken from that O and from the cell, in the meta-GGA r²SCAN or LAK. With that density held, the empty levels are found at four special k-points. A line's energy is its level, plus the cost in total energy of the whole hole in the same functional, plus one constant for each method, which puts crystalline ZnO's highest peak at 537.6 eV, the median of seven published spectra, which span 1.1 eV. Lines are Gaussians, 1 eV wide at half height, and there are no vibrations or excitations of a second electron. Everything is for 528 to 548 eV. The edge is where the cross-section first reaches 0.25 Mb, the mean energy is weighted by it, and a peak is a maximum that stands out by 3% of the highest. An initial-state shift is the depth of r²SCAN's 1s level with no hole, less the mean in the perfect cell. For that, the levels of the half of the atoms that lie furthest from the defect are aligned with the perfect cell's. The O is the hydroxyl's, or at a vacancy the one within 4 Å whose level the vacancy changes most, up or down. It's compared with the O at the same site of the perfect film. A film's spectrum would be the mean over all its O. In, Ga and Zn count as bonded to O within 2.65, 2.35 and 2.5 Å, and to H within 2.45, 2.2 and 2.25, and H to O within 1.3.", "film's_making": "The film is modelled by 8 cubic, periodic and stoichiometric cells of 168 atoms, with no surface and no hydrogen of their own. A learned potential cooled each from a melt, at 10 K/ps from 1,900 to 700 K, at no pressure. r²SCAN relaxed the cells to zero pressure, though a cube keeps a shear stress of about 1 GPa, and aged them: it put a vacancy (neutral, and +2) or a proton at each O, or a hydride beside each metal atom, relaxed, undid that and relaxed again, and kept any form that was over 0.04 eV lower with no O–O or metal–metal bond. A wider search can still find lower ones. A sputtered or ALD film isn't made so, and its structure may differ.", "known_errors": "At three sites in r²SCAN with a whole hole, a 3×3×3 mesh in place of the four k-points changed the cross-section by 1% on average, and moved the edge and peaks by at most 0.1 eV, though a faint peak can come or go. No larger cell was tried, and no second code has repeated a spectrum.", "lab_check": "Six measured peaks of crystalline β-Ga₂O₃, In₂O₃ and Mg(OH)₂ were compared with our nearest ones. On the scale that we had fixed beforehand, from the highest peaks of ZnO and MgO, r²SCAN's with a whole hole were 1.0 eV off on average, or 30% of the peaks' spacing, which misses our bar of 15%. That matched different peaks of MgO, so after seeing the spectra we set the scale here on ZnO alone. On it the miss is 0.5 eV (15%) with a whole hole in either functional, which is no fresh test. Half a hole does as well on the oxides, but gives no separate first peak in the hydroxide. The heights weren't checked, and we found no measured spectrum of a film like these or of a defect.", "series": "O K edges: oxygen vacancies in amorphous In–Ga–Zn oxide (In:Ga:Zn = 3:1:1)", "cell": {"name": "cell 2, site 159", "atoms_with_no_defect": "In42 Ga14 Zn14 O98", "side_Å": 12.91, "film's_density_g/cm³": 6.27}, "charge": "0", "metals_about_the_vacant_site_in_the_perfect_film": "In2Zn2", "atoms_within_4_Å_of_the_defect_or_described_below,_by_their_numbers_in_this_cell,_xyz_in_Å": "the vacant site: 0.00 0.00 0.00; In 30: -0.37 -0.38 1.69; Zn 65: 1.88 0.62 0.10; Zn 62: -0.23 -1.84 -0.89; In 21: -1.42 1.23 -1.52; O 96: -1.88 -0.84 -1.52; O 141: 2.43 -1.24 0.38; O 148: -2.57 1.31 0.32; O 153: 1.46 0.24 2.65; O 131: 1.71 2.60 0.44; Zn 60: -3.04 -0.78 0.29; O 87: 2.61 1.07 -1.69; O 166: -2.23 -1.34 2.02; O 118: -0.06 0.78 -3.22; O 85: 1.02 -2.15 -2.33; O 81: -0.31 3.02 -1.65; O 79: -1.24 1.08 3.04; O 162: -0.90 -3.50 -0.15; O 90: 0.65 -2.58 2.53; In 5: -1.88 2.62 1.77; In 0: 2.05 -0.39 -3.09; In 38: 2.52 -1.60 2.45", "about_this_form": ["In r²SCAN this form's highest filled level lies 0.3 to 0.7 eV under the conduction edge. "], "O": "atom 96", "is": "the most changed O within 4 Å", "neighbours_(and_how_many_O_each_metal_has)": "Ga at 1.88 Å (4 O), Zn at 2.04 Å (3 O), In at 2.12 Å (5 O), Zn at 2.15 Å (5 O)", "from_the_defect_Å": 2.56, "in_the_perfect_film": "Ga at 1.84 Å (4 O), Zn at 2.04 Å (4 O), Zn at 2.07 Å (5 O), In at 2.15 Å (6 O)", "moved_from_there_Å": 0.12, "initial-state_shift_in_r²SCAN_eV": 0.68, "of_which_the_change_from_the_perfect_film_eV": 0.34, "absorption_in_the_perfect_film": {"cross-section_in_Mb_at_every_0.5_eV_from_528_eV": {"r²SCAN, whole hole": "0.00 0.00 0.00 0.00 0.00 0.00 0.01 0.04 0.11 0.19 0.33 0.61 0.91 1.03 1.10 1.06 0.94 0.95 0.92 0.93 0.98 0.89 0.79 0.67 0.57 0.52 0.47 0.41 0.33 0.29 0.28 0.30 0.29 0.31 0.29 0.26 0.28 0.35 0.39 0.40 0.41", "r²SCAN, half a hole": "0.00 0.00 0.00 0.00 0.00 0.02 0.04 0.08 0.13 0.19 0.32 0.54 0.78 0.92 0.94 0.90 1.01 1.14 1.13 1.20 1.21 1.15 0.98 0.84 0.81 0.78 0.69 0.54 0.43 0.39 0.39 0.38 0.38 0.36 0.30 0.30 0.36 0.41 0.43 0.45 0.46", "LAK, whole hole": "0.00 0.00 0.00 0.00 0.00 0.00 0.02 0.05 0.11 0.20 0.35 0.64 0.92 1.04 1.08 1.00 0.91 0.93 0.88 0.88 0.91 0.84 0.77 0.65 0.55 0.50 0.45 0.40 0.32 0.27 0.27 0.28 0.28 0.30 0.29 0.26 0.29 0.35 0.39 0.40 0.41"}, "peaks_in_eV_(and_Mb)": {"r²SCAN, whole hole": "535.1 (1.11), 537.9 (0.99)", "r²SCAN, half a hole": "534.8 (0.95), 537.8 (1.22)", "LAK, whole hole": "535.0 (1.08), 537.9 (0.92), 544.6 (0.30)"}, "edge_eV": {"r²SCAN, whole hole": 532.76, "r²SCAN, half a hole": 532.76, "LAK, whole hole": 532.73}, "mean_energy_eV": {"r²SCAN, whole hole": 538.61, "r²SCAN, half a hole": 538.95, "LAK, whole hole": 538.59}}, "absorption_with_the_defect": {"cross-section_in_Mb_at_every_0.5_eV_from_528_eV": {"r²SCAN, whole hole": "0.00 0.00 0.00 0.00 0.00 0.01 0.04 0.13 0.26 0.39 0.50 0.62 0.91 1.20 1.15 0.97 0.78 0.74 0.77 0.84 0.93 0.85 0.72 0.59 0.52 0.50 0.48 0.42 0.37 0.33 0.32 0.31 0.30 0.30 0.29 0.26 0.25 0.31 0.39 0.41 0.42", "r²SCAN, half a hole": "0.00 0.00 0.00 0.00 0.01 0.04 0.10 0.18 0.30 0.43 0.47 0.56 0.86 1.09 1.12 1.00 0.95 0.96 0.99 1.08 1.13 1.06 0.87 0.72 0.72 0.71 0.64 0.54 0.47 0.44 0.41 0.38 0.37 0.36 0.30 0.28 0.33 0.41 0.44 0.46 0.45", "LAK, whole hole": "0.00 0.00 0.00 0.00 0.00 0.01 0.05 0.14 0.27 0.39 0.49 0.62 0.95 1.20 1.10 0.92 0.74 0.71 0.75 0.81 0.87 0.79 0.68 0.57 0.50 0.48 0.45 0.40 0.35 0.31 0.30 0.30 0.29 0.29 0.29 0.25 0.26 0.32 0.39 0.42 0.42"}, "peaks_in_eV_(and_Mb)": {"r²SCAN, whole hole": "534.6 (1.22), 538.0 (0.93)", "r²SCAN, half a hole": "534.8 (1.13), 537.9 (1.13)", "LAK, whole hole": "534.5 (1.20), 537.9 (0.87)"}, "edge_eV": {"r²SCAN, whole hole": 531.98, "r²SCAN, half a hole": 531.8, "LAK, whole hole": 531.93}, "mean_energy_eV": {"r²SCAN, whole hole": 538.43, "r²SCAN, half a hole": 538.65, "LAK, whole hole": 538.41}}, "change_from_the_perfect_film_eV": {"edge": {"r²SCAN, whole hole": -0.79, "r²SCAN, half a hole": -0.96, "LAK, whole hole": -0.81}, "mean energy": {"r²SCAN, whole hole": -0.18, "r²SCAN, half a hole": -0.3, "LAK, whole hole": -0.18}}, "run_times": ["r²SCAN ground state, with core levels and field gradients, in VASP, 2 runs (167 to 168 atoms): 664 to 850 s each on 16 vCPUs (AMD EPYC).", "r²SCAN single point with a core hole, and its absorption at that density, in VASP, 2 runs (167 to 168 atoms): 1,538 to 2,108 s each on 16 vCPUs (AMD EPYC).", "r²SCAN single point with half a core hole, and its absorption at that density, in VASP, 2 runs (167 to 168 atoms): 2,150 to 2,358 s each on 16 vCPUs (AMD EPYC, Intel Xeon).", "LAK single point with a core hole, and its absorption at that density, in VASP, 2 runs (167 to 168 atoms): 1,724 to 1,842 s each on 16 vCPUs (AMD EPYC, Intel Xeon).", "LAK ground state, with core levels and field gradients, in VASP, 2 runs (167 to 168 atoms): 674 to 1,365 s each on 16 vCPUs (AMD EPYC, Intel Xeon)."]}